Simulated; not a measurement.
{"formula": "Ti4Ru3Pd", "space_group": "Pmmm", "property": "Mössbauer parameters", "of": {"nucleus": "99Ru"}, "method": {"name": "r²SCAN", "program": "dft", "known_error": "In our tests its isomer shifts missed 11 measured ones by 0.06 mm/s on average, of a range of 1.9."}, "notes": ["The parameters are for atoms at rest. Velocities are for the γ ray of 89.4 keV. The coupling is eQVzz, for the excited level's tabulated quadrupole moment Q of +231 mb (Stone, IAEA, INDC(NDS)-0833, 2021). A site's number counts its element's sites in the structure's order.", "The hyperfine field rests on the calculated magnetic order, leaves out its orbital and dipolar parts, which can be as large, and isn't given as a value. In our tests on two oxides, with parallel spins, it was 0.9 and 2.9 times the measured one.", "The isomer shift is against Ru metal, from the density at the nucleus by a straight line that is fitted to the measured shifts of 11 sites. Four of those are complex ions, which we calculated in salts of our own choice. We haven't compared this nucleus's calculated couplings with measured ones.", "The gradients are those of the magnetic state, whose order, uneven filling of the orbitals or slight distortion can give a site a gradient or an asymmetry that the structure's symmetry forbids."], "caution": "The crystal's structure or ground state is in some doubt; see the notes after the results.", "values": {"sites": {"Ru1": {"isomer_shift_mm_per_s": 0.03, "quadrupole_coupling_mm_per_s": -0.13, "Vzz_1e21_V_per_m2": -1.65, "asymmetry": 0.08, "Vzz_axis": "along b", "contact_hyperfine_field_T": null}, "Ru2": {"isomer_shift_mm_per_s": 0.02, "quadrupole_coupling_mm_per_s": -0.17, "Vzz_1e21_V_per_m2": -2.2, "asymmetry": 0.45, "Vzz_axis": "along a", "contact_hyperfine_field_T": null}}, "mean_isomer_shift_mm_per_s": 0.03}, "structure": {"cell": {"a": 3.092, "b": 4.372, "c": 8.695}, "sites": [["Ti", "1a", 0, 0, 0], ["Ti", "1c", 0, 0, 0.5], ["Ti", "2r", 0, 0.5, 0.2425], ["Ru", "1f", 0.5, 0.5, 0], ["Ru", "2s", 0.5, 0, 0.2503], ["Pd", "1h", 0.5, 0.5, 0.5]], "relaxed_in": "r²SCAN", "starting_structure": "a calculated one from the Alexandria database"}, "ground_state": {"method": "r²SCAN", "program": "dft", "energy_above_hull_meV_per_atom": 54, "magnetic_order": "antiferromagnetic", "kind_of_order_is_decided_in_this_method": false}, "notes_on_the_results": {"notes": ["At Ru1 the calculation gives a contact hyperfine field of zero.", "At Ru2, a coarser mesh of k-points changes the quadrupole coupling by 0.01 mm/s.", "At Ru2 the calculation gives a contact hyperfine field of size 5.8 T.", "By Löwdin's projections, Ru1's d orbitals hold 7.44 electrons, and dxy + dx²−y² − (dxz + dyz)/2 − dz² is −0.03, with z along the axis of Vzz; Ru2's d orbitals hold 7.45 electrons, and dxy + dx²−y² − (dxz + dyz)/2 − dz² is +0.01, with z along the axis of Vzz. These counts move charge from anions to cations, so they compare only between sites with like neighbours, and to about 0.03 electron. A positive imbalance makes Vzz more positive, but uneven p orbitals, which aren't counted, often outweigh it.", "The remaining notes are on the crystal's structure and ground state.", "The magnetic order is undecided, since the lowest states are too close to rank with confidence. DFT often gives a metal weak moments that the real one lacks, so this one's may not be real."]}, "run_times": {"this_property": ["r²SCAN single point with electric field gradients, 2 runs (16 atoms, spin-polarised): 45 s (352 k-points) and 73 s (792 k-points) on 16 vCPUs (AMD EPYC).", "r²SCAN single point (16 atoms, 352 k-points, spin-polarised): 61 s on 16 vCPUs (AMD EPYC).", "Together these used 48 vCPU-minutes."]}}